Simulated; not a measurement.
{"material": "amorphous ZrO₂ on InGaAs₂", "family": "amorphous insulators on silicon, germanium and other cubic channels", "design": {"channel": "InGaAs2", "host": "Zr", "guest": null, "share": 0.4, "nitrogen": 0}, "what": "one periodic stack of amorphous ZrO₂ and InGaAs₂(001), with two interfaces", "formula": "Ga24In24Zr46As40O104", "method": "A stack is periodic, with two abrupt interfaces on InGaAs₂(001), and has no native oxide, interlayer, hydrogen or fixed charge. Both of the channel's faces end in Ga and In. The insulator has just enough extra anions to take the electrons of the faces' cut bonds. The channel is an unstrained, ordered cell of eight atoms, and not a random alloy. The insulator was melted and quenched between the faces by the learned potential PET-MAD, with every mass set to 25 u, under restraints that keep the channel whole, its back bonds free of anions, the anions apart and the film unpolarised. Then r²SCAN relaxed it for up to about eight steps at one k-point, with the channel's inner planes held, and lined up the two sides by the potentials at their atoms. The insulator's edges are medians over 6 cells of the glass alone, which PET-MAD quenched and r²SCAN relaxed. They are from PBE0 with 1/ε∞ of exact exchange, in one snapshot of PET-MAD's zero-point and 300 K vibrations. The channel's edges are HSE06's at r²SCAN's lattice, with the valence edge raised as spin–orbit coupling raises r²SCAN's. The code is our DFT code, but for the channel's lattice and spin–orbit shift and the glass's ε∞, which are VASP's.", "check_against_measurements": {"summary": "This method failed its check, against internal photoemission from one group on 12 channels and photoemission from seven groups on silicon. Between channels, a change in the insulator's conduction edge over the channel's valence edge was 0.68 eV off (root mean square), where 0.5 was allowed and predicting no change gives 0.70. A change of insulator was 0.69 eV off for electrons, against 0.64, and 0.87 for holes, against 0.92. Without silica, both were about twice as far off as predicting no change. Against internal photoemission, the conduction edges of insulators other than silica lay 0.5 eV too low on silicon, on average, and 0.5 eV too high on germanium. Barriers for holes were 0.7 eV too high on average, and Al₂O₃'s and HfO₂'s on silicon 0.9 to 2.3 eV too high. Nine of the alloy channels weren't compared, SiGe among them. The channel's gap, which the barrier for electrons subtracts, is unchecked, as are the density, the permittivity and the bonds.", "properties": {}}, "caveats": ["The potential feels no long-range field, and it sets where the ions near the interface end up, and so the interface's dipole. Melting eight pairs again in r²SCAN moved their mean barriers by up to 0.7 eV, and the standard errors leave that out.", "A stack has a gap if r²SCAN gives it over 0.3 eV at its one k-point. The others are averaged in, and the mean is unsound if they are the majority.", "By our own rule, a cell is partly crystallised if its cations' strongest Bragg peak is over half a perfect crystal's. Glassy ones have 0.15 to 0.4 of it, and some lie between.", "The hybrid's gaps of these glasses can miss those of real films by about 2 eV either way. Silica's is 9.9 eV against a measured 8.9 (Afanas'ev and Stesmans, 2000)."], "this_stack": {"electron_barrier_ev": 2.237, "hole_barrier_ev": 2.69, "r2scan_gap_at_one_k_point_ev": 1.49}, "mean_of_all_stacks": {"electron_barrier_ev": 2.335, "hole_barrier_ev": 2.592, "percent_with_a_gap": 100.0}, "partly_crystallised": false, "strongest_bragg_peak_of_the_cations": 0.274, "mean_atom_of_the_channel_faces": {"bonds_to_insulator_anions": 2.188, "bonds_to_insulator_cations": 0.062, "bonds_along_the_face": 0.0, "share_with_under_four_bonds": 0.0}, "largest_force_left_ev_angstrom": 0.094, "quench_ps": 13.8, "structure_from_learned_potential": {"lattice_angstrom": [[11.782, 0.0, 0.0], [0.0, 11.782, 0.0], [0.0, 0.0, 30.864]], "sites_fractional": [["Ga", 0.0034, 0.0016, 0.4804], ["In", 0.2854, 0.2957, 0.4737], ["Ga", 0.9951, 0.5292, 0.4744], ["In", 0.2106, 0.746, 0.4898], ["Ga", 0.5255, 0.0205, 0.4701], ["In", 0.7185, 0.2542, 0.4795], ["Ga", 0.4994, 0.5094, 0.4743], ["In", 0.7193, 0.7531, 0.4841], ["As", 0.1095, 0.3829, 0.4326], ["As", 0.387, 0.1348, 0.4296], ["As", 0.1194, 0.8809, 0.4307], ["As", 0.3735, 0.6412, 0.4354], ["As", 0.609, 0.3812, 0.4256], ["As", 0.8778, 0.1314, 0.4357], ["As", 0.6137, 0.8726, 0.4257], ["As", 0.8735, 0.6461, 0.4299], ["Ga", 0.9977, 0.2486, 0.3847], ["In", 0.2533, 0.0021, 0.3822], ["Ga", 0.0026, 0.7554, 0.3821], ["In", 0.2521, 0.5065, 0.384], ["Ga", 0.5018, 0.2515, 0.3795], ["In", 0.7556, 0.0043, 0.3828], ["Ga", 0.4924, 0.7471, 0.382], ["In", 0.7544, 0.5048, 0.382], ["As", 0.1151, 0.125, 0.334], ["As", 0.385, 0.375, 0.334], ["As", 0.1151, 0.625, 0.334], ["As", 0.385, 0.875, 0.334], ["As", 0.6151, 0.125, 0.334], ["As", 0.885, 0.375, 0.334], ["As", 0.6151, 0.625, 0.334], ["As", 0.885, 0.875, 0.334], ["Ga", 0.0, 0.0, 0.2863], ["In", 0.25, 0.25, 0.2863], ["Ga", 0.0, 0.5, 0.2863], ["In", 0.25, 0.75, 0.2863], ["Ga", 0.5, 0.0, 0.2863], ["In", 0.75, 0.25, 0.2863], ["Ga", 0.5, 0.5, 0.2863], ["In", 0.75, 0.75, 0.2863], ["As", 0.1151, 0.375, 0.2386], ["As", 0.385, 0.125, 0.2386], ["As", 0.1151, 0.875, 0.2386], ["As", 0.385, 0.625, 0.2386], ["As", 0.6151, 0.375, 0.2386], ["As", 0.885, 0.125, 0.2386], ["As", 0.6151, 0.875, 0.2386], ["As", 0.885, 0.625, 0.2386], ["Ga", 0.0, 0.25, 0.1909], ["In", 0.25, 0.0, 0.1909], ["Ga", 0.0, 0.75, 0.1909], ["In", 0.25, 0.5, 0.1909], ["Ga", 0.5, 0.25, 0.1909], ["In", 0.75, 0.0, 0.1909], ["Ga", 0.5, 0.75, 0.1909], ["In", 0.75, 0.5, 0.1909], ["As", 0.1151, 0.125, 0.1431], ["As", 0.385, 0.375, 0.1431], ["As", 0.1151, 0.625, 0.1431], ["As", 0.385, 0.875, 0.1431], ["As", 0.6151, 0.125, 0.1431], ["As", 0.885, 0.375, 0.1431], ["As", 0.6151, 0.625, 0.1431], ["As", 0.885, 0.875, 0.1431], ["Ga", 0.0021, 0.9978, 0.0955], ["In", 0.2558, 0.2438, 0.0946], ["Ga", 0.0053, 0.492, 0.0936], ["In", 0.2566, 0.7449, 0.0948], ["Ga", 0.5047, 0.0005, 0.096], ["In", 0.7506, 0.254, 0.0922], ["Ga", 0.5063, 0.4988, 0.095], ["In", 0.7621, 0.7399, 0.0951], ["As", 0.1353, 0.3775, 0.0452], ["As", 0.3839, 0.1111, 0.0462], ["As", 0.1215, 0.8719, 0.0487], ["As", 0.4058, 0.6312, 0.0472], ["As", 0.6144, 0.3828, 0.0412], ["As", 0.8975, 0.1298, 0.0469], ["As", 0.6382, 0.8855, 0.0524], ["As", 0.8885, 0.6106, 0.042], ["Ga", 0.0495, 0.2217, 0.0031], ["In", 0.2671, 0.9651, 0.9933], ["Ga", 0.0452, 0.7127, 0.0056], ["In", 0.2859, 0.497, 0.9982], ["Ga", 0.4811, 0.2527, 0.0005], ["In", 0.7819, 0.9883, 0.9985], ["Ga", 0.5215, 0.7722, 0.0044], ["In", 0.7229, 0.5326, 0.986], ["O", 0.3644, 0.418, 0.7433], ["O", 0.7587, 0.9068, 0.5231], ["Zr", 0.6951, 0.7743, 0.9113], ["Zr", 0.6629, 0.2888, 0.5954], ["Zr", 0.2314, 0.9621, 0.6755], ["O", 0.0508, 0.1127, 0.5174], ["O", 0.0598, 0.2053, 0.6098], ["Zr", 0.4386, 0.1884, 0.6393], ["O", 0.286, 0.3337, 0.6328], ["Zr", 0.0312, 0.5555, 0.568], ["Zr", 0.0225, 0.9065, 0.9221], ["O", 0.8641, 0.8161, 0.894], ["O", 0.6728, 0.8954, 0.6061], ["O", 0.3947, 0.4187, 0.5052], ["Zr", 0.1711, 0.7579, 0.8106], ["O", 0.2161, 0.3359, 0.9011], ["O", 0.2344, 0.0908, 0.7201], ["O", 0.4697, 0.618, 0.8251], ["O", 0.7959, 0.6904, 0.5412], ["Zr", 0.7448, 0.0751, 0.8368], ["O", 0.0465, 0.7025, 0.7647], ["Zr", 0.4183, 0.7471, 0.7242], ["Zr", 0.908, 0.5876, 0.7707], ["O", 0.3219, 0.5646, 0.9311], ["O", 0.3852, 0.35, 0.9684], ["O", 0.4498, 0.2616, 0.8832], ["Zr", 0.6625, 0.1135, 0.7082], ["O", 0.38, 0.8914, 0.6934], ["Zr", 0.6572, 0.0084, 0.5576], ["O", 0.6235, 0.1159, 0.5008], ["O", 0.6316, 0.5897, 0.599], ["O", 0.1649, 0.365, 0.7038], ["O", 0.6605, 0.6655, 0.8585], ["O", 0.1756, 0.3139, 0.7877], ["O", 0.2556, 0.6197, 0.7273], ["O", 0.5709, 0.7551, 0.6842], ["O", 0.3555, 0.5581, 0.5855], ["O", 0.2774, 0.0511, 0.6182], ["O", 0.5861, 0.439, 0.7792], ["O", 0.5646, 0.1624, 0.9589], ["O", 0.9983, 0.71, 0.588], ["Zr", 0.6221, 0.6141, 0.7886], ["O", 0.6224, 0.697, 0.967], ["Zr", 0.73, 0.5324, 0.5507], ["O", 0.9149, 0.0217, 0.8507], ["O", 0.6034, 0.2491, 0.6568], ["O", 0.7878, 0.6178, 0.9258], ["Zr", 0.1674, 0.1273, 0.5604], ["O", 0.41, 0.9559, 0.8271], ["O", 0.5384, 0.8474, 0.8922], ["Zr", 0.7405, 0.3478, 0.7884], ["O", 0.9551, 0.5888, 0.7016], ["O", 0.6842, 0.9371, 0.699], ["Zr", 0.5536, 0.9076, 0.6507], ["O", 0.4236, 0.8259, 0.6122], ["O", 0.2593, 0.2552, 0.5394], ["O", 0.1394, 0.8622, 0.7228], ["O", 0.0448, 0.0268, 0.6761], ["Zr", 0.3472, 0.5476, 0.7894], ["O", 0.4713, 0.4531, 0.6631], ["O", 0.4163, 0.1943, 0.7872], ["O", 0.6567, 0.267, 0.7395], ["O", 0.9742, 0.4749, 0.6237], ["O", 0.8165, 0.2015, 0.8045], ["Zr", 0.9463, 0.6395, 0.8918], ["O", 0.5832, 0.0911, 0.8707], ["O", 0.3908, 0.6487, 0.6649], ["O", 0.744, 0.3805, 0.9353], ["Zr", 0.917, 0.8565, 0.8263], ["O", 0.1053, 0.608, 0.5075], ["O", 0.9172, 0.9709, 0.6001], ["Zr", 0.1429, 0.423, 0.8444], ["O", 0.3294, 0.7593, 0.783], ["O", 0.2914, 0.753, 0.8664], ["Zr", 0.4442, 0.7966, 0.8394], ["Zr", 0.3779, 0.9418, 0.5643], ["O", 0.0262, 0.1536, 0.7663], ["Zr", 0.6169, 0.2619, 0.9056], ["Zr", 0.5398, 0.3823, 0.7187], ["Zr", 0.0303, 0.3283, 0.7477], ["O", 0.6223, 0.5829, 0.5014], ["O", 0.3208, 0.4376, 0.8402], ["O", 0.7673, 0.4104, 0.6151], ["Zr", 0.3075, 0.4868, 0.6823], ["O", 0.7763, 0.1742, 0.8962], ["O", 0.7589, 0.6973, 0.7589], ["Zr", 0.4086, 0.1172, 0.8434], ["O", 0.086, 0.0643, 0.9002], ["Zr", 0.3853, 0.4184, 0.903], ["Zr", 0.1025, 0.3596, 0.637], ["Zr", 0.336, 0.3982, 0.571], ["Zr", 0.9308, 0.1019, 0.6369], ["O", 0.933, 0.9411, 0.971], ["Zr", 0.5697, 0.5971, 0.6572], ["O", 0.8873, 0.9071, 0.7597], ["O", 0.9097, 0.6777, 0.8289], ["O", 0.5011, 0.0477, 0.5962], ["O", 0.0161, 0.457, 0.7935], ["O", 0.744, 0.1454, 0.5841], ["Zr", 0.8903, 0.3033, 0.9046], ["O", 0.5052, 0.9365, 0.5214], ["O", 0.8606, 0.4125, 0.7424], ["O", 0.1851, 0.7936, 0.6494], ["O", 0.1864, 0.8667, 0.9426], ["O", 0.9103, 0.4934, 0.5271], ["O", 0.1045, 0.563, 0.89], ["O", 0.4391, 0.8901, 0.9749], ["O", 0.068, 0.7906, 0.8657], ["Zr", 0.8549, 0.4518, 0.6729], ["O", 0.9849, 0.2755, 0.9533], ["O", 0.0213, 0.2757, 0.857], ["Zr", 0.7034, 0.8732, 0.7584], ["O", 0.2793, 0.7853, 0.5507], ["O", 0.6925, 0.3415, 0.8521], ["Zr", 0.2009, 0.6901, 0.9217], ["O", 0.7454, 0.8957, 0.8261], ["O", 0.1718, 0.136, 0.9792], ["O", 0.4816, 0.2937, 0.5877], ["O", 0.1764, 0.5666, 0.651], ["O", 0.8932, 0.4698, 0.8812], ["O", 0.1914, 0.5871, 0.8125], ["O", 0.5521, 0.7912, 0.7768], ["O", 0.5562, 0.4485, 0.9045], ["O", 0.8126, 0.127, 0.6803], ["Zr", 0.2976, 0.7049, 0.6104], ["O", 0.1549, 0.4339, 0.5766], ["O", 0.5164, 0.0625, 0.6779], ["Zr", 0.5216, 0.9949, 0.9311], ["O", 0.2324, 0.1388, 0.8468], ["Zr", 0.2191, 0.1685, 0.9171], ["O", 0.1781, 0.642, 0.9872], ["O", 0.6697, 0.0455, 0.7724], ["O", 0.0824, 0.9392, 0.8037], ["O", 0.6808, 0.4958, 0.6916], ["O", 0.9638, 0.3158, 0.6807], ["Zr", 0.8939, 0.8325, 0.5626], ["Zr", 0.1119, 0.6879, 0.6993], ["O", 0.4938, 0.5933, 0.7386], ["O", 0.362, 0.0686, 0.9166], ["O", 0.9884, 0.873, 0.5141], ["O", 0.6838, 0.9359, 0.9441], ["Zr", 0.0291, 0.9886, 0.7413], ["O", 0.4162, 0.2541, 0.6997], ["O", 0.6905, 0.3637, 0.5341], ["Zr", 0.2966, 0.2361, 0.7471], ["Zr", 0.7126, 0.5033, 0.8792], ["Zr", 0.0621, 0.1184, 0.8349], ["O", 0.2611, 0.0142, 0.5295], ["O", 0.0189, 0.7247, 0.9444], ["O", 0.7659, 0.5171, 0.8098]]}, "structure_after_r2scan": {"lattice_angstrom": [[11.782, 0.0, 0.0], [0.0, 11.782, 0.0], [0.0, 0.0, 30.864]], "sites_fractional": [["Ga", 0.0005, 0.9934, 0.4803], ["In", 0.2883, 0.2918, 0.4735], ["Ga", 0.9871, 0.5066, 0.4715], ["In", 0.2035, 0.7209, 0.4858], ["Ga", 0.5344, 0.0125, 0.4718], ["In", 0.7191, 0.2429, 0.4826], ["Ga", 0.5005, 0.5024, 0.4771], ["In", 0.7129, 0.7357, 0.4823], ["As", 0.1113, 0.3728, 0.4308], ["As", 0.3924, 0.1298, 0.4318], ["As", 0.1201, 0.8747, 0.4314], ["As", 0.3767, 0.6347, 0.4357], ["As", 0.6102, 0.374, 0.4284], ["As", 0.8798, 0.1297, 0.4363], ["As", 0.616, 0.8681, 0.4252], ["As", 0.8726, 0.6396, 0.4305], ["Ga", 0.9972, 0.2455, 0.3832], ["In", 0.2532, 0.0005, 0.3832], ["Ga", 0.0005, 0.7547, 0.3825], ["In", 0.2508, 0.5032, 0.3837], ["Ga", 0.5011, 0.2502, 0.3802], ["In", 0.756, 0.0038, 0.3829], ["Ga", 0.4917, 0.746, 0.3815], ["In", 0.7505, 0.5011, 0.3825], ["As", 0.1151, 0.125, 0.334], ["As", 0.385, 0.375, 0.334], ["As", 0.1151, 0.625, 0.334], ["As", 0.385, 0.875, 0.334], ["As", 0.6151, 0.125, 0.334], ["As", 0.885, 0.375, 0.334], ["As", 0.6151, 0.625, 0.334], ["As", 0.885, 0.875, 0.334], ["Ga", 0.0, 0.0, 0.2863], ["In", 0.25, 0.25, 0.2863], ["Ga", 0.0, 0.5, 0.2863], ["In", 0.25, 0.75, 0.2863], ["Ga", 0.5, 0.0, 0.2863], ["In", 0.75, 0.25, 0.2863], ["Ga", 0.5, 0.5, 0.2863], ["In", 0.75, 0.75, 0.2863], ["As", 0.1151, 0.375, 0.2386], ["As", 0.385, 0.125, 0.2386], ["As", 0.1151, 0.875, 0.2386], ["As", 0.385, 0.625, 0.2386], ["As", 0.6151, 0.375, 0.2386], ["As", 0.885, 0.125, 0.2386], ["As", 0.6151, 0.875, 0.2386], ["As", 0.885, 0.625, 0.2386], ["Ga", 0.0, 0.25, 0.1909], ["In", 0.25, 0.0, 0.1909], ["Ga", 0.0, 0.75, 0.1909], ["In", 0.25, 0.5, 0.1909], ["Ga", 0.5, 0.25, 0.1909], ["In", 0.75, 0.0, 0.1909], ["Ga", 0.5, 0.75, 0.1909], ["In", 0.75, 0.5, 0.1909], ["As", 0.1151, 0.125, 0.1431], ["As", 0.385, 0.375, 0.1431], ["As", 0.1151, 0.625, 0.1431], ["As", 0.385, 0.875, 0.1431], ["As", 0.6151, 0.125, 0.1431], ["As", 0.885, 0.375, 0.1431], ["As", 0.6151, 0.625, 0.1431], ["As", 0.885, 0.875, 0.1431], ["Ga", 0.9973, 0.0004, 0.0949], ["In", 0.25, 0.2488, 0.0945], ["Ga", 0.9994, 0.4954, 0.0931], ["In", 0.2504, 0.7497, 0.0945], ["Ga", 0.498, 0.0054, 0.0957], ["In", 0.7448, 0.2585, 0.0918], ["Ga", 0.5016, 0.5018, 0.0944], ["In", 0.7574, 0.7434, 0.0945], ["As", 0.1248, 0.3794, 0.0451], ["As", 0.3705, 0.1108, 0.0461], ["As", 0.1109, 0.8722, 0.0481], ["As", 0.3953, 0.6322, 0.0472], ["As", 0.6031, 0.3826, 0.0402], ["As", 0.8849, 0.1284, 0.0468], ["As", 0.6262, 0.886, 0.0528], ["As", 0.8748, 0.6082, 0.0414], ["Ga", 0.0322, 0.2251, 0.0036], ["In", 0.2489, 0.9684, 0.9911], ["Ga", 0.0289, 0.7134, 0.0053], ["In", 0.2717, 0.501, 0.9977], ["Ga", 0.4606, 0.2552, 0.0002], ["In", 0.7633, 0.9883, 0.9979], ["Ga", 0.5046, 0.7765, 0.0049], ["In", 0.703, 0.5347, 0.985], ["O", 0.3329, 0.418, 0.7413], ["O", 0.7452, 0.8525, 0.5328], ["Zr", 0.6704, 0.7768, 0.9107], ["Zr", 0.6344, 0.2706, 0.597], ["Zr", 0.2004, 0.9635, 0.6781], ["O", 0.0326, 0.092, 0.5246], ["O", 0.024, 0.1969, 0.6124], ["Zr", 0.4007, 0.1786, 0.6383], ["O", 0.25, 0.3399, 0.6322], ["Zr", 0.0061, 0.5478, 0.565], ["Zr", 0.0008, 0.9048, 0.9225], ["O", 0.8413, 0.8177, 0.895], ["O", 0.6271, 0.875, 0.6104], ["O", 0.389, 0.4174, 0.5075], ["Zr", 0.1444, 0.7608, 0.8084], ["O", 0.1918, 0.3376, 0.9017], ["O", 0.1903, 0.0854, 0.7253], ["O", 0.4393, 0.6144, 0.8267], ["O", 0.8402, 0.6449, 0.5634], ["Zr", 0.7195, 0.0786, 0.8372], ["O", 0.0133, 0.6993, 0.7656], ["Zr", 0.3653, 0.7379, 0.7176], ["Zr", 0.8726, 0.5886, 0.7716], ["O", 0.2996, 0.5654, 0.9302], ["O", 0.3656, 0.3532, 0.9682], ["O", 0.4235, 0.2628, 0.8825], ["Zr", 0.6376, 0.109, 0.7091], ["O", 0.3503, 0.9004, 0.6982], ["Zr", 0.653, 0.9785, 0.5628], ["O", 0.6351, 0.0972, 0.5056], ["O", 0.608, 0.5826, 0.5966], ["O", 0.1302, 0.3558, 0.7039], ["O", 0.6308, 0.6655, 0.8599], ["O", 0.1421, 0.3103, 0.7876], ["O", 0.2201, 0.6162, 0.7268], ["O", 0.5216, 0.7496, 0.6816], ["O", 0.304, 0.5585, 0.5831], ["O", 0.2501, 0.0792, 0.6283], ["O", 0.5535, 0.4426, 0.774], ["O", 0.5421, 0.1645, 0.9586], ["O", 0.0559, 0.7091, 0.5821], ["Zr", 0.5876, 0.6166, 0.7887], ["O", 0.6034, 0.701, 0.9673], ["Zr", 0.7247, 0.5118, 0.5562], ["O", 0.8874, 0.0264, 0.8504], ["O", 0.5801, 0.2501, 0.6589], ["O", 0.7641, 0.6187, 0.9255], ["Zr", 0.148, 0.1348, 0.5651], ["O", 0.3795, 0.9575, 0.8281], ["O", 0.5125, 0.8499, 0.8922], ["Zr", 0.7041, 0.3498, 0.7877], ["O", 0.9162, 0.5921, 0.7015], ["O", 0.6403, 0.9304, 0.7013], ["Zr", 0.5075, 0.9088, 0.6538], ["O", 0.364, 0.8373, 0.6156], ["O", 0.2357, 0.2583, 0.5372], ["O", 0.1125, 0.8597, 0.7283], ["O", 0.0139, 0.0122, 0.6745], ["Zr", 0.3183, 0.5489, 0.7884], ["O", 0.4371, 0.4526, 0.661], ["O", 0.3825, 0.1946, 0.7858], ["O", 0.6196, 0.2603, 0.741], ["O", 0.9369, 0.4764, 0.6216], ["O", 0.7861, 0.2083, 0.8047], ["Zr", 0.9216, 0.6394, 0.8914], ["O", 0.5568, 0.0936, 0.8704], ["O", 0.3446, 0.6422, 0.6599], ["O", 0.7196, 0.3825, 0.935], ["Zr", 0.8905, 0.8586, 0.8273], ["O", 0.0925, 0.59, 0.5049], ["O", 0.8836, 0.9436, 0.6012], ["Zr", 0.1142, 0.4238, 0.844], ["O", 0.3027, 0.7547, 0.7819], ["O", 0.2627, 0.7541, 0.8651], ["Zr", 0.418, 0.7981, 0.8392], ["Zr", 0.3699, 0.9246, 0.5594], ["O", 0.9896, 0.1531, 0.767], ["Zr", 0.5915, 0.2653, 0.9059], ["Zr", 0.5075, 0.3744, 0.7149], ["Zr", 0.994, 0.3263, 0.7482], ["O", 0.6294, 0.5785, 0.5044], ["O", 0.2904, 0.436, 0.8389], ["O", 0.7347, 0.3993, 0.6147], ["Zr", 0.2704, 0.481, 0.6805], ["O", 0.7505, 0.1797, 0.896], ["O", 0.7269, 0.6961, 0.7584], ["Zr", 0.3828, 0.1198, 0.8423], ["O", 0.0595, 0.0638, 0.9004], ["Zr", 0.3597, 0.4191, 0.9014], ["Zr", 0.0632, 0.3587, 0.6374], ["Zr", 0.3063, 0.3968, 0.5712], ["Zr", 0.895, 0.0863, 0.6347], ["O", 0.9154, 0.9357, 0.973], ["Zr", 0.5332, 0.5951, 0.6526], ["O", 0.8584, 0.9049, 0.7607], ["O", 0.8753, 0.6786, 0.8296], ["O", 0.4782, 0.0389, 0.5961], ["O", 0.9836, 0.4558, 0.7932], ["O", 0.7284, 0.125, 0.5928], ["Zr", 0.8678, 0.3055, 0.9055], ["O", 0.5078, 0.9207, 0.5212], ["O", 0.8235, 0.4162, 0.7422], ["O", 0.1537, 0.7939, 0.6552], ["O", 0.1636, 0.8658, 0.942], ["O", 0.8975, 0.4666, 0.5205], ["O", 0.079, 0.5609, 0.8897], ["O", 0.4209, 0.8942, 0.9764], ["O", 0.0403, 0.7891, 0.8646], ["Zr", 0.8194, 0.4568, 0.673], ["O", 0.9631, 0.2796, 0.9545], ["O", 0.9975, 0.275, 0.8583], ["Zr", 0.6742, 0.872, 0.7611], ["O", 0.2712, 0.7782, 0.5443], ["O", 0.6554, 0.3446, 0.8508], ["Zr", 0.1781, 0.6887, 0.9205], ["O", 0.719, 0.8976, 0.8287], ["O", 0.1512, 0.1366, 0.9796], ["O", 0.4516, 0.2881, 0.5893], ["O", 0.1318, 0.5579, 0.6531], ["O", 0.8671, 0.4697, 0.8804], ["O", 0.1622, 0.5889, 0.8118], ["O", 0.5321, 0.7929, 0.784], ["O", 0.5307, 0.45, 0.906], ["O", 0.7938, 0.11, 0.6843], ["Zr", 0.2386, 0.7058, 0.6057], ["O", 0.1153, 0.4174, 0.5757], ["O", 0.4869, 0.0673, 0.679], ["Zr", 0.4985, 0.9968, 0.9306], ["O", 0.2077, 0.1383, 0.8477], ["Zr", 0.1931, 0.1699, 0.9171], ["O", 0.1621, 0.6444, 0.9871], ["O", 0.6466, 0.0457, 0.7731], ["O", 0.0522, 0.9425, 0.8046], ["O", 0.6442, 0.4974, 0.6884], ["O", 0.9263, 0.3216, 0.6812], ["Zr", 0.907, 0.809, 0.5633], ["Zr", 0.075, 0.6856, 0.7011], ["O", 0.4544, 0.6053, 0.7407], ["O", 0.3357, 0.0695, 0.9193], ["O", 0.9683, 0.8604, 0.5095], ["O", 0.6609, 0.9392, 0.9438], ["Zr", 0.9987, 0.9901, 0.7412], ["O", 0.3776, 0.2517, 0.6972], ["O", 0.6752, 0.347, 0.5366], ["Zr", 0.2603, 0.2353, 0.7462], ["Zr", 0.6846, 0.5046, 0.8789], ["Zr", 0.0372, 0.1174, 0.8349], ["O", 0.2503, 0.0207, 0.539], ["O", 0.9982, 0.7215, 0.9441], ["O", 0.731, 0.5181, 0.8103]]}, "definitions": "The barrier for holes is the channel's valence edge less the insulator's, and that for electrons is the insulator's conduction edge less the channel's. By our own rule, the glass's valence edge passes over one filled level for every 20 anions, which in oxides usually puts it 0.2 to 0.7 eV under the highest, and with nitrogen can put it further. Its conduction edge passes over up to as many empty levels that are spread over fewer than ten atoms.", "run_times": ["r²SCAN and HSE06 on the channel's crystal in our DFT code (8 atoms): 279 s on 16 vCPUs (AMD EPYC).", "melt, quench and vibrations of the glass with PET-MAD, 6 runs (99 atoms): 888 to 1,535 s each on 4 vCPUs (AMD EPYC, Intel Xeon).", "r²SCAN relaxation of the glass in our DFT code, 6 runs (99 atoms): 70 to 394 s each on 16 vCPUs (AMD EPYC, Intel Xeon).", "levels of the glass in our DFT code, once with HSE06 and twice with dielectric-dependent PBE0, 6 runs (99 atoms): 195 to 486 s each on 16 vCPUs (AMD EPYC, Intel Xeon).", "melt and quench of the insulator on the channel with PET-MAD, 10 runs (238 atoms): 619 to 1,355 s each on 16 vCPUs (AMD EPYC, Intel Xeon).", "r²SCAN relaxation of the stack in our DFT code, 10 runs (238 atoms): 275 to 543 s each on 16 vCPUs (AMD EPYC, Intel Xeon)."]}